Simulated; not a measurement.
{"formula": "Li3(TeO3)(OH)", "space_group": "P2_1/m", "property": "effective masses", "method": {"name": "r²SCAN+rVV10 without spin–orbit coupling or phonons, as the bare bands' conductivity masses, averaged over each edge's carriers at 300 K", "program": "The DFT code and BoltzTraP2 26.3.1", "known_error": "In our tests against HSE06 with spin–orbit coupling, r²SCAN's mean masses were 8% off for the electrons of 12 semiconductors and 13% off for the holes of nine, which were mostly too light."}, "notes": ["The layers lie in the ab plane.", "A carrier's mass is the harmonic mean over directions.", "The distance to the next band is the least at one k-point, among the states within 0.1 eV of the edge.", "Coordinates of k are in the reciprocal axes of the conventional cell.", "The remaining notes are on the crystal's structure and ground state.", "The gap in r²SCAN+rVV10 is typically 20 to 30% too narrow, by our tests."], "values": {"electron_mass_mₑ": 1.9, "electron_masses_by_direction_mₑ": {"at 9° from the normal to the bc plane": 1.4, "along b": 2.2, "at 9° from c": 2.6}, "electron_mass_within_layers_mₑ": 1.8, "electron_density_of_states_mass_mₑ": 2.5, "effective_density_of_conduction_states_at_300_K_per_cm3": 9.8e+19, "conduction_bottom_at": "zone-boundary point k = (0.5, 0, −0.5)", "distance_to_the_next_conduction_band_eV": 0.2, "hole_mass_mₑ": 2.9, "hole_masses_by_direction_mₑ": {"at 16° from the normal to the ab plane": 1.6, "along b": 3.3, "at 16° from a": 9.4}, "hole_mass_within_layers_mₑ": 4.5, "hole_density_of_states_mass_mₑ": 3.6, "effective_density_of_valence_states_at_300_K_per_cm3": 1.7e+20, "valence_top_at": "zone-boundary point k = (0, 0, 0.5)", "distance_to_the_next_valence_band_eV": 0.44}, "structure": {"cell": {"a": 5.388, "b": 6.299, "c": 6.55, "beta": 113.53}, "sites": [["Li", "2e", 0.2195, 0.25, 0.1508], ["Li", "4f", 0.2468, 0.5165, 0.8433], ["H", "2e", 0.0411, 0.25, 0.458], ["Te", "2e", 0.6728, 0.25, 0.6744], ["O", "2e", 0.0505, 0.25, 0.8144], ["O", "2e", 0.9806, 0.25, 0.2984], ["O", "4f", 0.4032, 0.5257, 0.1735]], "relaxed_in": "r²SCAN+rVV10", "starting_structure": "a measured one from the Crystallography Open Database"}, "ground_state": {"method": "r²SCAN+rVV10", "program": "dft", "energy_above_hull_meV_per_atom": 0, "magnetic_order": "none"}, "run_times": {"this_property": ["r²SCAN+rVV10 single point with band energies, 5 runs (18 atoms, 48 k-points): from 8 s (bands at 87 k-points) to 11 s (bands at 256 k-points) on 16 vCPUs (AMD EPYC), summing to 48 s.", "BoltzTraP2, band interpolation and Boltzmann transport (18 atoms, 4 bands, 597 irreducible k-points): 9 s on 4 vCPUs (AMD EPYC).", "Together these used 13 vCPU-minutes."]}}